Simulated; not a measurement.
{"formula": "Ni6B2As", "space_group": "Immm", "property": "Bader charges", "method": {"name": "r²SCAN, with Bader's analysis of the density", "program": "our DFT code", "known_error": "In our tests on over 100 crystals, our DFT code's and VASP's mean charges of an element differed by 0.01 e in the median, and by about 0.3 e at most, in perchlorates, where our DFT code's match a calculation with all the electrons."}, "notes": ["Sites are numbered by element in the order of the structure's list, and are given only where an element's atoms differ by 0.05 e or more.", "A Bader charge is not an oxidation state: in a salt it's usually smaller, and in an alloy it also counts how the atoms share the space.", "Our own script averages the atoms' charges, and gives any maximum of the density on a bond between two like atoms of a non-metal or metalloid to those atoms.", "Electrons between the atoms, as in an electride, count as an atom's unless the density has a maximum there."], "structure": {"cell": {"a": 6.681, "b": 6.89, "c": 7.605}, "sites": [["Ni", "8l", 0, 0.2992, 0.239], ["Ni", "8m", 0.1869, 0, 0.172], ["Ni", "8n", 0.2956, 0.3131, 0], ["B", "4g", 0, 0.146, 0], ["B", "4i", 0, 0, 0.3797], ["As", "2b", 0, 0.5, 0.5], ["As", "2d", 0.5, 0, 0.5]], "relaxed_in": "r²SCAN", "starting_structure": "a calculated one from the Alexandria database"}, "values": {"mean_charges_e": {"Ni": 0.11, "B": -0.22, "As": -0.22}, "charges_of_unlike_sites_e": {"Ni1": 0.07, "Ni2": 0.1, "Ni3": 0.16, "B1": -0.2, "B2": -0.25, "As1": -0.39, "As2": -0.04}, "mean_basin_volumes_Å3": {"Ni": 10.0, "B": 6.9, "As": 13.4}}, "ground_state": {"method": "r²SCAN", "program": "our DFT code", "energy_above_hull_meV_per_atom": 82, "magnetic_order": "none"}, "run_times": {"this_property": ["Our DFT code, r²SCAN single point with Bader charges (18 atoms, 8×8×8 k-mesh): 47 s on 16 vCPUs (Intel Xeon)."]}}